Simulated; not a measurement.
{"property": "formation energy and charge levels of a defect in a 2D semiconductor or insulator", "host": "monolayer WS₂ (2H) under 2% biaxial compression", "formula": "WS2", "defect": "Ni on a site of W", "symbol": "Ni_W", "series": ["Atoms on a site of W, in monolayer WS₂ under 2% biaxial compression, with what is put in changing", "Ni_W in monolayer WS₂, with the biaxial strain changing"], "method": "Plane-wave PAW DFT in our DFT code, on a free-standing monolayer that repeats only in its plane, with no symmetry and no vibrations. r²SCAN+rVV10 made 97 rough relaxations in a cell of 48 sites at one k-point, from different sites, remade bonds, random moves and net spins, and from the lowest neutral shapes among 120 relaxations in a learned potential. The search had no starts from the learned potential PET-MAD. In 3,051 other cases its starts gave a neutral form over 0.1 eV (4% of a typical gap) below the other first starts' in 1.0%, and such a form of another defect in 2.4%. That test covered only neutral states. r²SCAN+rVV10 relaxed the lowest few at each charge in the main cell of 108 sites at Γ, and HSE06, which has no dispersion here, relaxed the lowest few of those, and each charge's shape at the next. r²SCAN+rVV10 also tried HSE06's lowest. rev-vdW-DF2 relaxed only r²SCAN+rVV10's lowest, or failing that HSE06's. Each of these three functionals has its own lattice, which is strained and held. Forces were brought under 0.025 eV/Å. The charges from −2 to +2 were tried. The screened hybrid is a single point on HSE06's structure. It is r²SCAN with a share of exact exchange that follows the sheet's calculated screening, from 7% at short range to 100% at long range. Spin–orbit coupling is only in the values that name it, which are single points with any moment along the normal. Each listed charge's lowest state in the main cell was tested by our DFT code's search for lower electronic states. A charged cell is corrected to a lone defect by our own form of the dielectric-slab correction (after Komsa and others, Phys. Rev. X 4, 031044), with r²SCAN+rVV10's static polarisabilities and the far atoms' potentials.", "lab_check_and_known_error": "This kind missed its lab check for levels, sites and ionisation energies, and passed it for the type of doping. The levels were measured by tunnelling in Mo and W dichalcogenides on substrates, while these sheets are free, and are themselves uncertain by 0.1 to 0.35 eV. With spin–orbit shifts added, HSE06's one-electron levels missed 21 measured depths by 0.30 eV on average (14% of the gap, against a mark of 10%), mostly by being shallower, and ordered 87% of clearly different pairs rightly. Its charge transition levels missed 12 by 0.29 eV (15%), the screened hybrid's by 0.27 (14%), and both ordered only 55% rightly. HSE06 had the measured type of doping in 24 of 26 cases, and the site, shape or spin in 10 of 14, some of them measured on thicker crystals, and two hosts' ionisation energies missed by 3% on average. Before doubtful measurements were set aside those were 25 of 29, 10 of 15 and, for three hosts, 6%. No formation energy was checked against a measurement. In r²SCAN+rVV10, and mostly in Mo and W dichalcogenides, a cell about twice as large moved formation energies and levels by 0.02 eV on average (under 1% of the mean energy or gap), though a shallow carrier's can move by 0.2. In that functional VASP repeated 49 formation energies to 0.02 eV on average (0.7% of their mean size), and 99 levels to under 0.01 eV (0.3% of the gap). In 59 cases from across this kind, a search with three times the starts found an HSE06 state that was over 0.1 eV lower (4% of a typical gap) at 10 of 195 charges, by up to 0.85 eV, though at none in a Mo or W dichalcogenide.", "definitions": "A defect counts as named while its guests stay near their sites and no other atom leaves its own by most of a bond. Other defects of the same atoms, such as swaps, weren't searched in full. Charge transition levels are thermodynamic, between the lowest shapes and spins found at each charge, and include the weakly screened energy of charging a sheet in vacuum. Of the band gaps, only the screened hybrid's and G₀W₀'s have that energy too, so a level just beyond another method's edge (a negative depth) can be inside a free sheet's gap. The screened hybrid's depths can be a few tenths of an eV too large, as its gap is mostly wider than G₀W₀'s and lacks spin–orbit coupling. A substrate or a dielectric would narrow the gap, and make donors and acceptors shallower. A carrier spreads over the cell if its mean weight on the outer half of the atoms is over 60% of that on all. A charge that is only such a carrier isn't counted, and a method that doesn't hold a charge has no value for its levels. A defect that is positive at mid-gap acts as a donor, and one that is negative as an acceptor, while a neutral one may still be a deep trap. There two charges are given where a level lies within 0.1 eV, and a neutral defect's spread carrier counts as given up. The screening length is 2π times the in-plane polarisability. One-electron levels are Kohn–Sham eigenvalues above that method's valence band, aligned by the far atoms with no charge correction. They're among the ten bands on either side of the last filled one, less those that spread over the cell. Without spin or spin–orbit coupling each holds two electrons. HSE06's solid reservoirs have r²SCAN+rVV10's cells, which are scaled to its own minimum unless they hold layers, chains or molecules. In a limit that is rich in one of the host's elements, the monolayer sets the other's, and no further compound is considered. A method in which the monolayer is unstable against its elements has no such limits. Heights count from the bent sheet, and nearest atoms are in Å from the defect's middle, with z along the normal. Moments are Hirshfeld's. A small v is a vacancy.", "notes": ["The functionals differ over magnetic metals, and HSE06 suits them least, so formation energies from metallic Ni are less sure, though the levels don't rest on that. In HSE06, r²SCAN+rVV10 and rev-vdW-DF2 that metal has 0.9, 0.7 and 0.6 μB, and a cohesion of 3.4, 4.8 and 4.9 eV an atom.", "Ni_W(+1) is counted, in r²SCAN+rVV10 and the runs that start from it, with a net spin of 1 μB and another shape. There: One Ni lies 0.24 Å along the normal and 0.46 Å sideways from a site of W, with 5 S at 2.21 (×2), 2.23 (×2) and 2.37 Å and 4 W at 2.76, 2.79, 3.11 and 3.25 Å. From it, that site's other neighbours are 1 S at 3.19 Å.", "Ni_W(+1) has another spin within 0.05 eV in HSE06, so its spin is undecided.", "Ni_W(0) is counted, in r²SCAN+rVV10 and the runs that start from it, with a net spin of 0 μB and another shape. There: One Ni lies 0.23 Å along the normal and 0.51 Å sideways from a site of W, with 5 S at 2.21 (×4) and 2.37 Å and 4 W at 2.73 (×2) and 3.20 (×2) Å. From it, that site's other neighbours are 1 S at 3.19 Å.", "Ni_W(-2) is counted, in r²SCAN+rVV10 and the runs that start from it, with a net spin of 0 μB and another shape. There: One Ni lies 0.26 Å along the normal and 0.55 Å sideways from a site of W, with 5 S at 2.19 (×4) and 2.31 Å and 4 W at 2.70 (×2) and 3.25 (×2) Å. From it, that site's other neighbours are 1 S at 3.19 Å.", "In HSE06 the level to the charge +2 lies well inside the valence band, and isn't listed.", "In the screened hybrid the charge -2 is stable over less than 0.15 eV, which is within the method's error."], "host_values": {"lattice_constants_Å": {"HSE06": [3.096], "r²SCAN+rVV10": [3.107], "rev-vdW-DF2": [3.11]}, "bonds_in_HSE06_Å": {"W–S": [2.39]}, "band_gap_eV": {"HSE06": 2.55, "screened hybrid": 3.12, "r²SCAN+rVV10": 2.11, "rev-vdW-DF2": 1.87, "r²SCAN+rVV10 with spin–orbit coupling": 1.76}, "valence_band_from_the_vacuum_eV": {"HSE06": -6.03, "screened hybrid": -6.36, "r²SCAN+rVV10": -5.87, "rev-vdW-DF2": -5.84, "r²SCAN+rVV10 with spin–orbit coupling": -5.65}, "static_screening_length_in_r²SCAN+rVV10_Å": 36.9, "formation_energy_eV_per_formula_unit": {"HSE06": -2.7, "r²SCAN+rVV10": -2.5, "rev-vdW-DF2": -2.45}}, "formation_energy_when_neutral_eV": {"caution": "Some of these results are doubtful; see the notes after them.", "from fcc Ni and bcc W": {"HSE06": 4.95, "r²SCAN+rVV10": 4.62, "rev-vdW-DF2": 4.53}, "on the two limits": "They are lower bounds, since a guest's own compounds with the host's elements may form first, which can raise them by several eV.", "W-rich, with Ni from fcc Ni": {"HSE06": 4.95, "r²SCAN+rVV10": 4.62, "rev-vdW-DF2": 4.53}, "S-rich, with Ni from fcc Ni": {"HSE06": 2.25, "r²SCAN+rVV10": 2.12, "rev-vdW-DF2": 2.08}, "notes_on_the_results": {"caution": ["At the charge 0, r²SCAN+rVV10 has another shape or spin than HSE06, and rev-vdW-DF2 starts from that."]}}, "charge_with_the_Fermi_level_at_mid_gap": {"HSE06": "0 or -1", "screened hybrid": "0", "r²SCAN+rVV10": "0", "rev-vdW-DF2": "0"}, "charges_stable_within_the_gap": {"HSE06": [1, 0, -1], "screened hybrid": [1, 0, -1, -2]}, "charge_transition_levels": [{"transition": "(+1/0)", "from_the_vacuum_eV": {"HSE06": -5.68, "screened hybrid": -5.68, "r²SCAN+rVV10": -5.64, "rev-vdW-DF2": -5.68, "r²SCAN+rVV10 with spin–orbit coupling": -5.62}, "above_the_valence_band_eV": {"HSE06": 0.35, "screened hybrid": 0.68, "r²SCAN+rVV10": 0.23, "rev-vdW-DF2": 0.17, "r²SCAN+rVV10 with spin–orbit coupling": 0.03}, "below_the_conduction_band_eV": {"HSE06": 2.2, "screened hybrid": 2.44, "r²SCAN+rVV10": 1.88, "rev-vdW-DF2": 1.71, "r²SCAN+rVV10 with spin–orbit coupling": 1.73}, "notes_on_the_results": {"caution": ["At the charge +1, r²SCAN+rVV10 has another shape or spin than HSE06, and rev-vdW-DF2 starts from that. At the charge 0, r²SCAN+rVV10 has another shape or spin than HSE06, and rev-vdW-DF2 starts from that."]}}, {"transition": "(0/-1)", "caution": "Some of these results are doubtful; see the notes after them.", "from_the_vacuum_eV": {"HSE06": -4.67, "screened hybrid": -4.67, "r²SCAN+rVV10": -4.54, "rev-vdW-DF2": -4.35, "r²SCAN+rVV10 with spin–orbit coupling": -4.52}, "above_the_valence_band_eV": {"HSE06": 1.36, "screened hybrid": 1.69, "r²SCAN+rVV10": 1.32, "rev-vdW-DF2": 1.5, "r²SCAN+rVV10 with spin–orbit coupling": 1.14}, "below_the_conduction_band_eV": {"HSE06": 1.19, "screened hybrid": 1.43, "r²SCAN+rVV10": 0.79, "rev-vdW-DF2": 0.38, "r²SCAN+rVV10 with spin–orbit coupling": 0.62}, "notes_on_the_results": {"caution": ["At the charge 0, r²SCAN+rVV10 has another shape or spin than HSE06, and rev-vdW-DF2 starts from that."]}}, {"transition": "(-1/-2)", "caution": "Some of these results are doubtful; see the notes after them.", "from_the_vacuum_eV": {"HSE06": -3.31, "screened hybrid": -3.29, "r²SCAN+rVV10": -3.44, "rev-vdW-DF2": -3.8, "r²SCAN+rVV10 with spin–orbit coupling": -3.45}, "above_the_valence_band_eV": {"HSE06": 2.73, "screened hybrid": 3.06, "r²SCAN+rVV10": 2.43, "rev-vdW-DF2": 2.05, "r²SCAN+rVV10 with spin–orbit coupling": 2.2}, "below_the_conduction_band_eV": {"HSE06": -0.17, "screened hybrid": 0.06, "r²SCAN+rVV10": -0.32, "rev-vdW-DF2": -0.17, "r²SCAN+rVV10 with spin–orbit coupling": -0.44}, "notes_on_the_results": {"caution": ["At the charge -2, r²SCAN+rVV10 has another shape or spin than HSE06, and rev-vdW-DF2 starts from that."]}}], "agreement_of_the_methods": "HSE06, r²SCAN+rVV10 and rev-vdW-DF2 agree on the sign of the formation energy from the elements, and span 0.42 eV, or 8% of the largest. HSE06, screened hybrid, r²SCAN+rVV10 and rev-vdW-DF2 agree on its charge at mid-gap, though a level lies close to there. From the vacuum, the 4 functionals' (+1/0) levels span 0.04 eV, or 2% of HSE06's gap. From the vacuum, the 4 functionals' (0/-1) levels span 0.32 eV, or 13% of HSE06's gap. From the vacuum, the 4 functionals' (-1/-2) levels span 0.51 eV, or 20% of HSE06's gap.", "states": [{"charge": 1, "method": "HSE06", "net_spin_μB": 3, "structure": "One Ni lies 0.11 Å sideways from a site of W, with 6 S at 2.35 (×2) and 2.40 (×4) Å and 6 W at 3.04 (×2), 3.09 (×2) and 3.23 (×2) Å.", "largest_moments_μB": ["Ni 1.28", "W 0.28", "W 0.28", "S 0.19", "S 0.19", "S 0.19", "S 0.18"], "Bader_charges_e": ["Ni +0.66"], "one_electron_levels_in_the_gap_eV": {"HSE06": ["0.23: up, filled, 59% on W, 37% on S", "1.00: up, empty, 51% on W, 41% on S, 7% on Ni", "1.08: up, empty, 55% on W, 38% on S, 6% on Ni", "1.20: down, empty, 49% on W, 39% on S, 12% on Ni", "1.32: down, empty, 43% on S, 43% on W, 14% on Ni", "1.40: down, empty, 57% on W, 37% on S, 7% on Ni", "2.02: down, empty, 51% on S, 44% on Ni, 5% on W", "2.36: down, empty, 50% on Ni, 44% on S, 6% on W"], "r²SCAN+rVV10 with spin–orbit coupling": ["0.11: filled", "0.48: empty", "0.51: empty", "0.72 (×2): empty", "0.81 (×2): empty", "0.92: empty"]}, "charge_correction_eV": 0.78, "nearest_atoms": ["Ni 0.00 0.00 0.01", "S -1.52 -1.01 1.54", "S -1.52 -1.01 -1.54", "S 1.52 -1.01 1.55", "S 1.52 -1.02 -1.55", "S 0.00 1.75 1.57", "S 0.00 1.75 -1.57", "W 1.53 2.63 0.00", "W -1.53 2.63 0.00", "W 3.09 -0.16 0.00", "W -3.09 -0.16 0.00", "W -1.55 -2.84 0.00", "W 1.55 -2.84 0.00"], "next_states_found": [{"higher_by_eV": {"HSE06": 0.04}, "net_spin_μB": 1, "structure": "One Ni lies 0.22 Å along the normal and 0.46 Å sideways from a site of W, with 5 S at 2.19 (×2), 2.22 (×2) and 2.40 Å and 4 W at 2.75, 2.78, 3.10 and 3.24 Å. From it, that site's other neighbours are 1 S at 3.16 Å."}, {"higher_by_eV": {"HSE06": 0.14}, "net_spin_μB": 1, "structure": "One Ni lies 0.16 Å sideways from a site of W, with 6 S at 2.34 (×2) and 2.40 (×4) Å and 6 W at 3.01 (×2), 3.09 (×2) and 3.29 (×2) Å. Its moments are opposed (a broken-symmetry state), so this isn't a true gap between multiplets."}]}, {"charge": 0, "method": "HSE06", "net_spin_μB": 4, "structure": "One Ni lies 0.11 Å sideways from a site of W, with 6 S at 2.36 (×4) and 2.40 (×2) Å and 6 W at 3.01 (×2), 3.16 (×2) and 3.20 (×2) Å.", "largest_moments_μB": ["Ni 1.39", "W 0.29", "W 0.29", "W 0.26", "W 0.26", "S 0.26", "S 0.26"], "Bader_charges_e": ["Ni +0.70"], "one_electron_levels_in_the_gap_eV": {"HSE06": ["0.41: up, filled, 55% on W, 40% on S, 5% on Ni", "0.47: up, filled, 56% on W, 39% on S, 5% on Ni", "1.28: up, empty, 52% on W, 41% on S, 7% on Ni", "1.54: down, empty, 51% on W, 38% on S, 11% on Ni", "1.60: down, empty, 46% on W, 41% on S, 14% on Ni", "1.71: down, empty, 52% on W, 40% on S, 9% on Ni", "2.36: down, empty, 50% on S, 44% on Ni, 6% on W"], "r²SCAN+rVV10 with spin–orbit coupling": ["0.33 (×2): filled", "0.85 (×2): empty", "1.00 (×2): empty", "1.15 (×2): empty"]}, "nearest_atoms": ["Ni 0.00 0.00 0.00", "S 1.59 -0.92 -1.55", "S 1.59 -0.92 1.55", "S 0.12 1.77 1.56", "S 0.12 1.77 -1.56", "S -1.47 -0.99 1.56", "S -1.47 -0.99 -1.56", "W -1.41 2.67 0.00", "W -3.01 -0.12 0.00", "W 1.64 -2.75 0.00", "W 3.20 -0.04 0.00", "W 1.67 2.68 0.00", "W -1.48 -2.79 0.00"], "next_states_found": [{"higher_by_eV": {"HSE06": 0.07}, "net_spin_μB": 0, "structure": "One Ni lies 0.22 Å along the normal and 0.50 Å sideways from a site of W, with 5 S at 2.19 (×2), 2.21 (×2) and 2.39 Å and 4 W at 2.73 (×2) and 3.19 (×2) Å. From it, that site's other neighbours are 1 S at 3.16 Å. Its moments are opposed (a broken-symmetry state), so this isn't a true gap between multiplets."}, {"higher_by_eV": {"HSE06": 0.1}, "net_spin_μB": 2, "structure": "One Ni lies 0.22 Å along the normal and 0.48 Å sideways from a site of W, with 5 S at 2.19 (×2), 2.21 (×2) and 2.40 Å and 4 W at 2.74 (×2) and 3.20 (×2) Å. From it, that site's other neighbours are 1 S at 3.14 Å."}]}, {"charge": -1, "method": "HSE06", "net_spin_μB": 5, "structure": "One Ni lies on a site of W, with 6 S at 2.38 Å and 6 W at 3.12 Å.", "largest_moments_μB": ["Ni 1.54", "W 0.26", "W 0.26", "W 0.26", "W 0.26", "W 0.26", "W 0.26"], "Bader_charges_e": ["Ni +0.75"], "one_electron_levels_in_the_gap_eV": {"HSE06": ["0.08 (×2): up, filled, 81% on S, 13% on Ni, 6% on W", "0.67 (×2): up, filled, 51% on W, 43% on S, 6% on Ni", "0.72: up, filled, 57% on W, 38% on S, 6% on Ni", "1.90 (×3): down, empty, 49% on W, 40% on S, 11% on Ni"], "r²SCAN+rVV10 with spin–orbit coupling": ["0.18 (×2): filled", "0.46: filled", "0.60 (×2): filled", "1.25: empty", "1.29: empty", "1.38: empty", "1.68: empty", "1.73: empty"]}, "charge_correction_eV": 0.84, "nearest_atoms": ["Ni 0.00 0.00 0.00", "S -1.55 -0.89 -1.56", "S 0.00 1.79 1.56", "S 0.00 1.79 -1.56", "S 1.55 -0.90 1.56", "S 1.55 -0.90 -1.56", "S -1.55 -0.90 1.56", "W -1.55 2.71 0.00", "W 1.57 -2.70 0.00", "W 3.12 -0.01 0.00", "W 1.55 2.71 0.00", "W -1.57 -2.70 0.00", "W -3.12 -0.01 0.00"], "next_states_found": [{"higher_by_eV": {"HSE06": 0.25}, "net_spin_μB": 3, "structure": "One Ni lies 0.07 Å sideways from a site of W, with 6 S at 2.35 (×2) and 2.39 (×4) Å and 6 W at 3.06 (×2), 3.12 (×2) and 3.20 (×2) Å."}, {"higher_by_eV": {"HSE06": 0.29}, "net_spin_μB": 1, "structure": "One Ni lies 0.22 Å along the normal and 0.52 Å sideways from a site of W, with 5 S at 2.19 (×4) and 2.38 Å and 4 W at 2.70, 2.72, 3.17 and 3.25 Å. From it, that site's other neighbours are 1 S at 3.14 Å."}]}, {"charge": -2, "method": "HSE06", "net_spin_μB": 4, "structure": "One Ni lies 0.15 Å sideways from a site of W, with 6 S at 2.34 (×2) and 2.39 (×4) Å and 6 W at 3.02 (×2), 3.10 (×2) and 3.27 (×2) Å.", "largest_moments_μB": ["Ni 1.52", "W 0.23", "W 0.23", "W 0.23", "W 0.23", "S 0.20", "S 0.20"], "Bader_charges_e": ["Ni +0.78"], "one_electron_levels_in_the_gap_eV": {"HSE06": ["0.32: up, filled, 79% on S, 15% on Ni, 6% on W", "0.40: up, filled, 82% on S, 12% on Ni, 6% on W", "0.89: up, filled, 52% on W, 41% on S, 6% on Ni", "1.01: up, filled, 47% on W, 46% on S, 7% on Ni", "1.05: up, filled, 58% on W, 37% on S, 5% on Ni", "1.24: down, filled, 52% on W, 40% on S, 8% on Ni", "2.05: down, empty, 51% on W, 38% on S, 10% on Ni", "2.21: down, empty, 43% on S, 41% on W, 15% on Ni"], "r²SCAN+rVV10 with spin–orbit coupling": ["0.43 (×2): filled", "0.74 (×2): filled", "1.00 (×2): filled", "1.44 (×2): empty", "1.63 (×2): empty"]}, "charge_correction_eV": 3.32, "nearest_atoms": ["Ni 0.00 0.00 0.00", "S -1.50 -1.04 1.54", "S 1.50 -1.04 1.54", "S 1.50 -1.04 -1.54", "S -1.50 -1.04 -1.54", "S 0.00 1.72 1.58", "S 0.00 1.72 -1.58", "W -1.55 2.60 0.00", "W 1.54 2.60 0.00", "W 3.09 -0.17 0.00", "W -3.10 -0.17 0.00", "W -1.54 -2.89 0.00", "W 1.53 -2.89 0.00"], "next_states_found": [{"higher_by_eV": {"HSE06": 0.12}, "net_spin_μB": 0, "structure": "One Ni lies 0.24 Å along the normal and 0.54 Å sideways from a site of W, with 5 S at 2.18 (×4) and 2.32 Å and 4 W at 2.69 (×2) and 3.23 (×2) Å. From it, that site's other neighbours are 1 S at 3.14 Å."}, {"higher_by_eV": {"HSE06": 0.16}, "net_spin_μB": 2, "structure": "One Ni lies 0.18 Å along the normal and 0.53 Å sideways from a site of W, with 5 S at 2.19 (×3), 2.20 and 2.51 Å and 4 W at 2.71, 2.73, 3.14 and 3.24 Å. From it, that site's other neighbours are 1 S at 3.12 Å."}]}], "lowest_neutral_shapes_of_the_search": [{"method": "r²SCAN+rVV10, roughly, in the small cell", "above_the_lowest_eV": 0.0, "net_spin_μB": 2, "structure": "One Ni lies 0.24 Å along the normal and 0.46 Å sideways from a site of W, with 5 S at 2.19 (×2), 2.22 (×2) and 2.35 Å and 4 W at 2.75 (×2) and 3.21 (×2) Å. From it, that site's other neighbours are 1 S at 3.16 Å."}, {"method": "r²SCAN+rVV10, roughly, in the small cell", "above_the_lowest_eV": 0.06, "net_spin_μB": 4, "structure": "One Ni lies 0.13 Å sideways from a site of W, with 6 S at 2.35 (×4) and 2.42 (×2) Å and 6 W at 3.01 (×2), 3.16 (×2) and 3.23 (×2) Å."}], "run_times": ["r²SCAN+rVV10 single point in our DFT code (48 atoms): 15 s on 4 vCPUs (AMD EPYC).", "r²SCAN+rVV10 rough relaxations of the search, up to eight in turn, in our DFT code, 24 runs (48 atoms): 58 to 1,622 s each on 4 vCPUs (AMD EPYC 9755).", "relaxations with a learned potential, and not DFT (48 atoms): 8 s on one shared H100.", "r²SCAN+rVV10 single point in our DFT code, 7 runs (108 atoms): 39 to 126 s each on 16 vCPUs (AMD EPYC 9755, Intel Xeon, Intel Xeon 6975P-C).", "r²SCAN+rVV10 relaxation in our DFT code, 21 runs (108 atoms): 70 to 324 s each on 16 vCPUs (AMD EPYC 9755).", "HSE06 single point in our DFT code (108 atoms): 9 s on one H200.", "HSE06 relaxation in our DFT code, 27 runs (108 atoms): 11 to 24 s each on one H100.", "HSE06 search for a lower electronic state in our DFT code, 10 runs (108 atoms): 33 to 93 s each on one H100.", "r²SCAN+rVV10 search for a lower electronic state in our DFT code, 10 runs (108 atoms): 322 to 1,686 s each on 16 vCPUs (AMD EPYC 9755).", "screened hybrid single point in our DFT code (108 atoms): 482 s on 16 vCPUs (AMD EPYC).", "screened hybrid single point with a search for a lower electronic state in our DFT code, 5 runs (108 atoms): 62 to 73 s each on one H100.", "rev-vdW-DF2 single point in our DFT code (108 atoms): 51 s on 16 vCPUs (AMD EPYC 9755).", "rev-vdW-DF2 relaxation with a search for a lower electronic state in our DFT code, 5 runs (108 atoms): 96 to 363 s each on 16 vCPUs (AMD EPYC 9755, Intel Xeon 6975P-C).", "r²SCAN+rVV10 spin–orbit single point in our DFT code (108 atoms): 10 s on one H100.", "r²SCAN+rVV10 spin–orbit single point with a search for a lower electronic state in our DFT code, 5 runs (108 atoms): 17 to 31 s each on one H100."]}